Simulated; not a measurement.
{"formula": "Mg6Rh2Pt", "space_group": "P4_2/mnm", "property": "plasma frequency and Fermi velocity", "method": {"name": "r²SCAN", "program": "The DFT code and BoltzTraP2 26.3.1", "known_error": "In our tests on 28 metals, its plasma frequencies missed the measured ones by 13% in the median and were mostly too high, most of all in the magnets Fe and FeSn, at 1.7 and 2.6 times the measured."}, "notes": ["BoltzTraP2 interpolated the bands from 3024 irreducible k-points. The sums over the Fermi surface are at 300 K, without spin–orbit coupling. The plasma frequency is Drude's, unscreened. All electrons are taken to have one mean free path λ, which isn't calculated. Correlations that make electrons heavier are left out."], "structure": {"cell": {"a": 8.374, "c": 4.35}, "sites": [["Mg", "4f", 0.3727, 0.3727, 0], ["Mg", "8i", 0.0296, 0.3126, 0], ["Rh", "4g", 0.2994, 0.7006, 0], ["Pt", "2a", 0, 0, 0]], "relaxed_in": "r²SCAN", "starting_structure": "a calculated one from the Alexandria database"}, "values": {"plasma_frequency_eV": 4.43, "rms_fermi_velocity_1e5_m_per_s": 5.26, "resistivity_times_mean_free_path_1e-16_ohm_m2": 14.4, "lowest_plasma_frequency_eV": 4.19, "highest_plasma_frequency_eV": 4.54, "resistivity_times_mean_free_path_along_best_axis_1e-16_ohm_m2": 13.8, "resistivity_times_mean_free_path_along_worst_axis_1e-16_ohm_m2": 15.7}, "ground_state": {"method": "r²SCAN", "program": "dft", "energy_above_hull_meV_per_atom": 62, "magnetic_order": "none"}, "notes_on_the_results": {"notes": ["The plasma frequency is 4.54 eV in the ab plane and 4.19 along c, with a root mean square of 4.43. On their own k-mesh, these sums have 0.46 states per eV and atom at the Fermi level.", "The resistivity times λ is 13.8 × 10⁻¹⁶ Ω m² in the ab plane and 15.7 along c, with a harmonic mean of 14.4."]}, "run_times": {"this_property": ["r²SCAN single point with band energies, 15 runs (18 atoms, 160 k-points): from 12 s (bands at 36 k-points) to 62 s (bands at 756 k-points) on 16 vCPUs (Intel Xeon), summing to 10 min.", "BoltzTraP2, band interpolation and Boltzmann transport, 6 runs (18 atoms, 8 bands): from 4 s (36 irreducible k-points) to 74 s (3,024 irreducible k-points) on 4 vCPUs (AMD EPYC), summing to 1.8 min.", "Together these used 2.9 vCPU-hours."]}}